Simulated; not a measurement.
{"formula": "TlTaOBr2Cl2", "space_group": "C2", "property": "relaxed structure and formation energy", "method": {"name": "r²SCAN+rVV10", "program": "our DFT code", "known_error": "On layered crystals in our tests, it missed measured formation enthalpies by 0.08 eV per atom and volumes by 1.9% on average. Its competing phases and elements may have used any of our builds. Put on one zero, their energies agreed within 0.13 meV per atom in nine of ten, but about one magnetic run in fifty ended in another state."}, "notes": ["A learned potential took the relaxation's first steps, and DFT finished it. No distortion of lower symmetry was looked for, except any that an order of spins or orbitals brings, so the crystal may be unstable against one.", "The values with spin–orbit coupling rest on a further run, with no atom moved. All the others leave it out. In our tests on six compounds, our DFT code and VASP differed by 0.01 eV per atom on average in the coupling's effect on the formation energy.", "The hull is built from a list of measured and predicted phases of these elements, in the same method. Most of those were relaxed by a learned potential and then loosely by DFT, which in a few left the potential's cell as it was.", "In our tests the cohesive energies of 22 transition metals missed by 0.4 eV per atom on average, and a compound carries its elements' errors in proportion.", "Without spin–orbit coupling, which lowers free atoms of Tl, Pb, Bi and Po, the cohesive energy is too high.", "Our list of phases has no other structure of this formula, so none was compared.", "The gap of a halide in r²SCAN+rVV10 is typically 25 to 35% too narrow, by our tests."], "values": {"formation_energy_eV_per_atom": -1.664, "energy_above_hull_meV_per_atom": 7, "cohesive_energy_eV_per_atom": 4.4, "band_gap_eV": 1.82, "gap_is_direct": false, "least_direct_gap_eV": 2.2, "density_g_per_cm3": 5.82, "volume_Å3_per_atom": 25.76, "magnetic_order": "none", "formation_energy_with_spin_orbit_eV_per_atom": -1.637, "band_gap_with_spin_orbit_eV": 1.74, "least_direct_gap_with_spin_orbit_eV": 2.06, "dimensions_of_bonding": 2, "is_polar": true, "nearest_neighbours_Å": {"Ta–O": 1.84, "Ta–Cl": 2.39, "Ta–Br": 2.54, "Tl–Cl": 3.27}, "neighbours": {"Tl": "4 Cl (2 at 3.27 and 2 at 3.30 Å) and 4 Br (2 at 3.29 and 2 at 3.32 Å) [TlCl₄Br₄ cube]", "Ta": "2 O at 1.84 and 2.04 Å (180° apart), 2 Cl at 2.39 Å and 2 Br at 2.54 Å [TaO₂Cl₂Br₂ octahedron, uneven bonds, angles 87 to 93°]", "O": "2 Ta at 1.84 and 2.04 Å (180° apart)", "Br": "1 Ta at 2.54 Å and 2 Tl at 3.29 and 3.32 Å", "Cl": "1 Ta at 2.39 Å and 2 Tl at 3.27 and 3.30 Å"}, "shortest_distances_of_other_pairs_Å": {"Tl–Tl": 3.88, "Ta–Ta": 3.88}, "lowest_mixture_of_other_formulas": [{"formula": "TlTaCl6", "space_group": "C2/c", "share_of_atoms": 0.381, "formation_energy_eV_per_atom": -1.597, "structure_is_from": "the Materials Project"}, {"formula": "TlTaOBr4", "space_group": "C2", "share_of_atoms": 0.333, "formation_energy_eV_per_atom": -1.472, "structure_is_from": "Alexandria"}, {"formula": "TaO2Br", "space_group": "Cmcm", "share_of_atoms": 0.191, "formation_energy_eV_per_atom": -2.529, "structure_is_from": "OQMD"}, {"formula": "TlBr", "space_group": "Pm-3m", "share_of_atoms": 0.095, "formation_energy_eV_per_atom": -0.954, "structure_is_from": "the Materials Project"}], "energy_above_that_mixture_meV_per_atom": 7}, "structure": {"cell": {"a": 12.869, "b": 3.882, "c": 7.509, "beta": 105.99}, "sites": [["Tl", "2a", 0, 0, 0], ["Ta", "2b", 0, 0.4732, 0.5], ["O", "2b", 0, -0.0013, 0.5], ["Br", "4c", 0.1461, 0.5053, 0.3312], ["Cl", "4c", 0.1356, 0.5055, 0.7909]], "relaxed_in": "r²SCAN+rVV10", "before_relaxation": {"source": "a calculated one from the Open Quantum Materials Database", "space_group": "C2", "cell": {"a": 14.077, "b": 3.939, "c": 7.661, "beta": 106.71}, "sites": [["Tl", "2a", 0, 0, 0], ["Ta", "2b", 0, 0.4713, 0.5], ["O", "2b", 0, 0.0009, 0.5], ["Br", "4c", 0.1361, 0.5059, 0.3381], ["Cl", "4c", 0.1241, 0.5067, 0.7901]]}}, "notes_on_the_results": {"notes": ["Through its 4 Br and 4 Cl, Tl shares faces with 2 Tl, and edges with 4 Ta. Through its 2 O, 2 Br and 2 Cl, Ta shares edges with 4 Tl, and corners with 2 Ta (Ta–O–Ta 180°).", "The strongest bonds, judged by their lengths, form layers, and the shortest contact between those is Br–Br at 3.69 Å.", "The formation energy is relative to hcp Tl, bcc Ta, O₂ molecules, solid Br₂ and Cl₂ molecules.", "No moments survive from a start with parallel spins.", "The band gap is indirect, from the zone-boundary point k = (0, 0, 0.5) to the zone-boundary point k = (0.5, 0.5, 0). The least direct gap lies at the zone-boundary point k = (0, 0, 0.5). Here k is in the reciprocal axes of the conventional cell."]}, "run_times": {"relaxation_and_ground_state": ["The learned potential PET-MAD, first guess at the structure, which DFT may not use (7 atoms): 19 s on 4 vCPUs (AMD EPYC).", "Our DFT code, r²SCAN+rVV10 single point, 2 runs (7 atoms): 18 s (36 k-points) and 45 s (60 k-points, spin-polarised) on 4 vCPUs (Intel Xeon).", "Our DFT code, r²SCAN+rVV10 relaxation (7 atoms, 60 k-points, 8 steps): 56 s on 4 vCPUs (Intel Xeon).", "Our DFT code, r²SCAN+rVV10 relaxation (7 atoms, 225 k-points, 4 steps): 12 s on 16 vCPUs (Intel Xeon).", "Our DFT code, r²SCAN+rVV10 single point with band energies, 2 runs (7 atoms, 60 k-points): 25 s (bands at 88 k-points) and 28 s (bands at 12 k-points) on 4 vCPUs (Intel Xeon).", "Our DFT code, r²SCAN+rVV10+SOC single point with band energies (7 atoms, 36 k-points, bands at 12 k-points): 12 s on 16 vCPUs (Intel Xeon).", "Together these used 19 vCPU-minutes."]}}